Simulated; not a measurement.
{"formula": "Ba2Bi", "space_group": "I4/mmm", "property": "plasma frequency and Fermi velocity", "method": {"name": "r²SCAN+rVV10", "program": "The DFT code and BoltzTraP2 26.3.1", "known_error": "In our tests on 28 metals, its plasma frequencies missed the measured ones by 13% in the median and were mostly too high, most of all in the magnets Fe and FeSn, at 1.7 and 2.6 times the measured."}, "notes": ["BoltzTraP2 interpolated the bands from 10283 irreducible k-points. The sums over the Fermi surface are at 300 K, without spin–orbit coupling. The plasma frequency is Drude's, unscreened. All electrons are taken to have one mean free path λ, which isn't calculated. Correlations that make electrons heavier are left out."], "values": {"plasma_frequency_eV": 1.86, "rms_fermi_velocity_1e5_m_per_s": 3.67, "resistivity_times_mean_free_path_1e-16_ohm_m2": 54.6, "lowest_plasma_frequency_eV": 0.52, "highest_plasma_frequency_eV": 2.25, "resistivity_times_mean_free_path_along_best_axis_1e-16_ohm_m2": 37.6, "resistivity_times_mean_free_path_along_worst_axis_1e-16_ohm_m2": 554}, "structure": {"cell": {"a": 5.265, "c": 19.186}, "sites": [["Ba", "4c", 0, 0.5, 0], ["Ba", "4e", 0, 0, 0.1796], ["Bi", "4e", 0, 0, 0.3656]], "relaxed_in": "r²SCAN+rVV10", "starting_structure": "a calculated one from the Materials Project"}, "ground_state": {"method": "r²SCAN+rVV10", "program": "dft", "energy_above_hull_meV_per_atom": 20, "magnetic_order": "none"}, "notes_on_the_results": {"notes": ["The plasma frequency is 2.25 eV in the ab plane and 0.52 along c, with a root mean square of 1.86.", "The resistivity times λ is 37.6 × 10⁻¹⁶ Ω m² in the ab plane and 554 along c, with a harmonic mean of 54.6."]}, "run_times": {"this_property": ["r²SCAN+rVV10 single point with band energies (6 atoms, 243 k-points, bands at 46 k-points): 12 s on 4 vCPUs (AMD EPYC).", "r²SCAN+rVV10 single point with band energies, 16 runs (6 atoms, 243 k-points): from 8 s (bands at 87 k-points) to 1.8 min (bands at 2,571 k-points) on 16 vCPUs, summing to 9.5 min.", "BoltzTraP2, band interpolation and Boltzmann transport, 5 runs (6 atoms, 4 bands): from 2 s (46 irreducible k-points) to 12 s (1,368 irreducible k-points) on 4 vCPUs (Intel Xeon), summing to 21 s.", "BoltzTraP2, band interpolation and Boltzmann transport, 2 runs (6 atoms, 4 bands): 53 s (3,562 irreducible k-points) and 7.0 min (10,283 irreducible k-points) on 32 vCPUs (AMD EPYC).", "Together these used 6.8 vCPU-hours."]}}